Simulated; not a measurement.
{"formula": "CsSiB3O7", "space_group": "Pna2_1", "property": "second-order optical susceptibility", "method": {"name": "r²SCAN perturbation theory to third order, for the electrons at low frequency with the ions held", "program": "The DFT code, with our own scripts for the figures over directions", "known_error": "In our tests on 17 crystals with gaps over 1.5 eV in r²SCAN, a main entry was typically 15% from the one measured with infrared light and at worst 3 times it, in NaNO₂, and small entries were far rougher."}, "notes": ["The response has local fields but no excitons, and keeps r²SCAN's own gap, which is about 6.2 eV on its k-mesh, though a mesh can miss the band edges.", "d is half of χ⁽²⁾, in Voigt's notation with x, y and z along a, b and c. Symmetry, and Kleinman's at low frequency, gives the entries that aren't listed, and all change sign in the inverted crystal.", "A powder's d is Kurtz and Perry's root mean square over orientations, which ignores phase matching. The largest d is a size, without its sign.", "Miller's ratio is the powder's d over the cube of the mean linear susceptibility.", "The remaining notes are on the crystal's structure and ground state.", "The gap in r²SCAN is typically 20 to 30% too narrow, by our tests."], "values": {"powder_d_pm_per_V": 0.47, "largest_d_with_pump_and_harmonic_polarised_alike_pm_per_V": 0.81, "light_polarised_for_that_d": "along c", "d_pm_per_V": {"d33": 0.81, "d32": -0.6, "d31": -0.22}, "refractive_indices_for_light_polarised": {"along a": 1.526, "along b": 1.552, "along c": 1.577}, "miller_ratio_pm_per_V": 0.169}, "structure": {"cell": {"a": 9.286, "b": 10.051, "c": 6.953}, "sites": [["Cs", "4a", 0.0094, 0.181, 0], ["Si", "4a", 0.2347, 0.3874, 0.4859], ["B", "4a", 0.0423, 0.7084, 0.9571], ["B", "4a", 0.1608, 0.5527, 0.1867], ["B", "4a", 0.178, 0.5068, 0.8496], ["O", "4a", 0.0811, 0.6615, 0.151], ["O", "4a", 0.0953, 0.6127, 0.8083], ["O", "4a", 0.1073, 0.8385, 0.9222], ["O", "4a", 0.1133, 0.2777, 0.441], ["O", "4a", 0.2009, 0.5272, 0.3727], ["O", "4a", 0.2073, 0.47, 0.0395], ["O", "4a", 0.2407, 0.4266, 0.7144]], "relaxed_in": "r²SCAN", "starting_structure": "a measured one from the Crystallography Open Database"}, "ground_state": {"method": "r²SCAN", "program": "dft", "energy_above_hull_meV_per_atom": 0, "magnetic_order": "none"}, "run_times": {"this_property": ["r²SCAN DFPT Raman tensors and χ⁽²⁾ with their ground state (48 atoms, 12 k-points, further k-points of its own for the field's response): 6.1 min on 16 vCPUs (Intel Xeon)."]}}